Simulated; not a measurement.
{"property": "capture of carriers at a defect's level", "host": "β-Si₃N₄", "formula": "Si3N4", "space_group": "P6_3/m", "defect": "O on a site of N next to P on a site of Si", "symbol": "O_N–P_Si", "level": "(+2/+1)", "lies_on": "site 1 of N's 2 kinds (3 Si at a mean 1.73 Å in the crystal)", "series": ["Capture at the levels of O_N–P_Si in β-Si₃N₄", "Capture at the (+2/+1) level of O_N in β-Si₃N₄, alone and with a neighbouring defect", "Capture at the (+2/+1) level of P_Si in β-Si₃N₄, alone and with a neighbouring defect"], "method": "Every value is calculated by DFT, and not measured, in our plane-wave PAW DFT code. Each is under its method's name: the screened hybrid HSE06; DD-r²SCAN, which is r²SCAN with a share of 1/ε∞ = 0.248 of unscreened exact exchange; the middle-range hybrid HISS; or plain r²SCAN, whose gap is too narrow. The cell has 168 sites, on r²SCAN's lattice, with one mean-value k-point and smooth cutoffs centred on 510 eV (HSE06 and HISS) and 540 eV (DD-r²SCAN and r²SCAN). Each charge's start came from a search of many sites, shapes and spins in r²SCAN and HSE06, on an earlier build. HSE06 relaxed those starts. To find two states that a downhill path joins, one charge's structure is then given the other charge and relaxed. Each method relaxed both states at those spins, and followed each along the line through the minima, with closed shells kept unpolarised. Lower electronic states were searched for at both minima's structures, and not at the other points. The points take a looser SCF tolerance than the default, which moved a test's energy by under 0.2 meV. Where the carrier leaves its orbital on the defect, the difference of the two curves is extended as a straight line. Levels have Kumagai and Oba's correction (Phys. Rev. B 89, 195205), and count from that method's own band edges. The ions beyond the cell are added, as a second vibration that a point charge displaces, to the relaxation energies, Huang–Rhys factors, light, barriers and cross-sections. Cross-sections follow Alkauskas, Yan and Van de Walle (Phys. Rev. B 90, 075202), on each method's anharmonic curves. All take HSE06's electron–phonon coupling with the bands within 26 meV of the edge, uncorrected for the cell's charge, and a point charge's Sommerfeld factor at HSE06's harmonic mean mass. That analysis is by our own code. There is no spin–orbit coupling, dispersion term, vibrational entropy or narrowing of the gap by vibrations.", "lab_check": {"result": "This kind missed most of the marks that were set before it was compared with measurements. Only its levels passed. The figures are HSE06's, mostly for Si, Ge and GaN, and no gate oxide or silicon nitride was checked.", "levels": "Passed in HSE06 and DD-r²SCAN, and missed in the other two. 55 of 57 were found, and missed by 0.13 eV on average (10% of the gap), and by up to 0.67. DD-r²SCAN's missed by 0.13, HISS's by 0.18 and r²SCAN's by 0.28. Differences within a host missed by 0.14 eV, which is 90% of their mean size, though those over 0.2 eV had the right sign in 93% of pairs. The only three in oxides (Ga₂O₃ and ZnO) were all about 0.4 eV too shallow (34 to 71% of their depth). HSE06's gaps of GaN and AlN are 8% too narrow, and the other hybrids' 5 to 16% too wide. Oxides' gaps may be further off.", "relaxation_energies": "Missed. 20 were too large by 0.17 eV on average (53% of the measured mean), as an offset and not a factor, and the other hybrids' were larger still. In GaN about 0.07 eV of that comes from how the measured ones are defined. Changes within a host were good to 28%, and those over 0.1 eV had the right sign in 96% of pairs. Ten phonon energies were 37% too low, largely as they leave out the ions beyond the cell.", "light": "Missed. All 16 energies were too low, by 0.45 eV on average (17%; DD-r²SCAN's missed by 12% and HISS's by 11%) and by up to 1.3 in ZnO, though changes over 0.2 eV within a host all had the right sign. Ten widths in GaN were within 11% on average, but their order was unreliable.", "cross_sections": "Missed badly. 30 of 44 got a value. The 16 that release under three times their relaxation energy were off by a median factor of 10, and by up to 10⁵. The other 14 were off by a median factor of about 6,000, and by up to 10¹⁰ or more, nearly all too low, as were all 7 at attractive centres.", "barriers": "Missed. The cross-sections' own had a value for only 11, which missed by 0.02 eV on average, or as much as their size. Of the 16 classical barriers on the curves, 8 were under 0.1 eV, and the rest were 0.12 to 2.3 eV. So a high barrier or a small cross-section here doesn't show that the real capture is slow."}, "known_error": "A random sample, of 69 levels of 25 defects, was repeated in HSE06 in a cell about twice as large, at one k-point. In gaps over 2 eV the levels moved by 0.3% of the gap on average, the relaxation energies by 1.5% of their mean and the barriers by 5% of theirs. In narrower gaps those were 1.3%, 7% and 27%, the last mostly in a few cases. Cross-sections typically moved under twofold, but at worst by over 10⁵ (in Ge). By the later, fuller set of those repeats, about one in nine distances between the minima, and one in seven Huang–Rhys factors, moved by 10% or more. Searching 26 crossings in all coordinates changed their barriers by about 20% of their mean, and lowered 5 by over 0.1 eV. In a small cell, VASP's HSE06 repeated 172 sums of the two relaxation energies to 0.3% of their mean in the wider gaps, and to 0.5% in the narrower. In one more it ended in another electronic state, and was 55% higher. A barrier that rests on an extended curve is rough. Searching 61 defects again, with three times the random moves, found a lower state at 7 of their 183 stable charges (4%).", "definitions": "Q is the mass-weighted distance along the straight line from the higher charge's minimum (x = 0) to the lower's (x = 1). A charge's relaxation energy is its energy at the other's structure above its own minimum. Its phonon energy is from the cell's curvature along Q about that minimum, and its Huang–Rhys factor counts the phonons in its relaxation. A barrier on the curves is the least classical energy at which the two states meet, with the carrier at its band's edge. Tunnelling or a crossing off the line can make a real activation energy far lower, and a repulsive centre's field adds to it. Marcus's is (released − λ)²/4λ, for the mean relaxation energy λ, where the two are within twofold. A capture is inverted if it releases more than the final charge's relaxation energy. Light's energies are vertical ones, between the level and that band's edge. They're given where they lie in the gap and both charges keep the carrier on the defect, and don't show that it glows. A width is at half height, for a Gaussian. It takes one vibration along the line for all those in the cell, and so is narrower than they would give wherever soft and stiff ones both take part. A cross-section is for direct capture by many phonons alone, into one final structure, and is the coefficient over √(3kT/m), with the density-of-states mass. It leaves out capture through excited or hydrogen-like states, other vibrations, Auger capture and light, so a real one can be far larger. The carrier is taken to be in its band, though many oxides trap holes by themselves. A host's atom between the sites, with an empty site beside it, has sometimes just swung aside by about 1 Å, with its bonds whole. A small v is a vacancy.", "notes_with_values_in_HSE06_unless_they_name_another_method": ["Some of these results are doubtful; see the notes after them."], "band_gap_eV": {"HSE06": 5.77, "DD-r²SCAN": 6.95, "HISS": 6.62, "r²SCAN": 4.99}, "level_above_valence_band_eV": {"HSE06": 2.04, "DD-r²SCAN": 2.45, "HISS": 2.53, "r²SCAN": 1.31}, "distance_between_the_minima_u½Å": {"HSE06": 6.12, "DD-r²SCAN": 6.04, "HISS": 6.05, "r²SCAN": 6.05}, "longest_move_of_an_atom_Å": {"HSE06": 1.02, "DD-r²SCAN": 1.0, "HISS": 1.0, "r²SCAN": 1.01}, "part_of_each_relaxation_energy_from_ions_beyond_the_cell_eV": 0.21, "states": [{"charge": 2, "net_spin_μB": 0, "structure_in_HSE06": "One P lies on a 4-fold site of Si, with 3 N at 1.62 to 1.63 Å and 1 O at 1.71 Å. One O lies on a 3-fold site of N, with 1 P at 1.71 Å and 2 Si at 1.87 to 1.89 Å. Those two atoms are 1.71 Å apart.", "relaxation_energy_eV": {"HSE06": 2.54, "DD-r²SCAN": 2.57, "HISS": 2.75, "r²SCAN": 2.21}, "phonon_energy_meV": {"HSE06": 66, "DD-r²SCAN": 66, "HISS": 69, "r²SCAN": 62}, "Huang_Rhys_factor": {"HSE06": 37.0, "DD-r²SCAN": 37.0, "HISS": 39.0, "r²SCAN": 34.0}}, {"charge": 1, "net_spin_μB": 1, "structure_in_HSE06": "One P lies between the sites, with 3 N at 1.64 to 1.66 Å. One O lies on a 3-fold site of N, with 2 Si at 1.64 Å. A 4-fold site of Si is empty, 1.11 Å from the P and 1.93 Å from the O. Those two atoms are 3.04 Å apart.", "relaxation_energy_eV": {"HSE06": 2.82, "DD-r²SCAN": 3.17, "HISS": 3.2, "r²SCAN": 2.82}, "phonon_energy_meV": {"HSE06": 42, "DD-r²SCAN": 43, "HISS": 44, "r²SCAN": 41}, "Huang_Rhys_factor": {"HSE06": 64.0, "DD-r²SCAN": 70.0, "HISS": 70.0, "r²SCAN": 65.0}}], "electron_capture": {"reaction": "O_N–P_Si(+2) + e⁻ → O_N–P_Si(+1)", "centre": "attractive", "energy_released_eV": {"HSE06": 3.73, "DD-r²SCAN": 4.5, "HISS": 4.1, "r²SCAN": 3.68}, "barrier_on_the_curves_eV": {"HSE06": "not found, as the level stops moving", "DD-r²SCAN": "not found, as the level stops moving", "HISS": "not found, as the level stops moving", "r²SCAN": "not found, as the level stops moving"}, "Marcus's_barrier_eV": {"HSE06": 0.1, "DD-r²SCAN": 0.23, "HISS": 0.11, "r²SCAN": 0.14}, "emitted_light_eV": {"HSE06": 0.9, "DD-r²SCAN": 1.33, "HISS": 0.9, "r²SCAN": 0.86}, "its_width_at_0_K_eV": {"HSE06": 0.43, "DD-r²SCAN": 0.45, "HISS": 0.44, "r²SCAN": 0.43}, "no_cross_section": "The curves give none."}, "hole_capture": {"reaction": "O_N–P_Si(+1) + h⁺ → O_N–P_Si(+2)", "centre": "repulsive", "energy_released_eV": {"HSE06": 2.04, "DD-r²SCAN": 2.45, "HISS": 2.53, "r²SCAN": 1.31}, "barrier_on_the_curves_eV": {"HSE06": 0.09, "DD-r²SCAN": 0.0, "HISS": 0.02}, "Marcus's_barrier_eV": {"HSE06": 0.04, "DD-r²SCAN": 0.02, "HISS": 0.02, "r²SCAN": 0.14}, "absorbed_light_that_frees_the_carrier_eV": {"HSE06": 4.86, "DD-r²SCAN": 5.62, "HISS": 5.73, "r²SCAN": 4.13}, "doubts_on_the_cross_section": "With the coupling at O_N–P_Si(+1) instead, HSE06 gives 1e-21 cm².", "direct_multiphonon_cross_section_at_300_K_cm²": {"HSE06": 5.1e-20, "DD-r²SCAN": 5.2e-19, "HISS": 3.9e-19, "r²SCAN": 6.2e-24}, "its_range_among_the_hybrids_in_decades": 1.0, "in_HSE06": {"coupling_eV_per_u½Å": 0.0058, "coupling_taken_at": "O_N–P_Si(+2)", "Sommerfeld_factor_at_300_K": 0.00019, "coefficient_at_300_K_cm³_per_s": 5.9e-13, "cross_section_cm²": {"150 K": 2.1e-21, "450 K": 2.5e-19}, "its_activation_energy_near_300_K_eV": 0.11}}, "agreement_between_methods": {"the_level_lies": {"in the gap's lower half": "HSE06, DD-r²SCAN, HISS and r²SCAN"}, "the_electron's_capture_is": {"inverted": "HSE06, DD-r²SCAN, HISS and r²SCAN"}, "the_hole's_capture_is": {"not inverted": "HSE06, DD-r²SCAN, HISS and r²SCAN"}, "range_of_λ_among_the_hybrids_as_percent_of_its_mean": 10}, "atoms_in_HSE06": {"orbital_that_takes_the_carrier": "By Löwdin's projections at x = 0.44 and one k-point, which can make like atoms differ, it has 56% on P1 (mostly p), 9% on N3 (mostly p), 7% on N1 (mostly p) and 7% on N2 (mostly p), and 1% on the half of the atoms that is furthest from the defect.", "bonds_and_near_distances_that_change_most_Å_from_+2_to_+1": ["P1–O1 1.712 → 3.038", "Si2–O1 1.886 → 1.644", "Si1–O1 1.874 → 1.643", "Si2–N4 1.693 → 1.734", "N1–P1 1.625 → 1.659", "N2–P1 1.625 → 1.659"], "columns": "atom | place at x = 0, in Å from the defect's middle | move to x = 1, in Å | moments at x = 0 and 1, in μB | Bader charges likewise", "nearest_atoms": ["P1 | 0.79 0.34 0.00 | 0.89 0.49 0.00 | 0.00 0.48 | 3.61 2.72", "O1 | -0.79 -0.34 0.00 | -0.28 -0.12 0.00 | 0.00 0.00 | -1.65 -1.69", "N1 | 1.51 -0.14 1.37 | 0.15 0.09 0.03 | 0.00 0.09 | -2.29 -2.26", "N2 | 1.51 -0.14 -1.37 | 0.15 0.09 -0.03 | 0.00 0.09 | -2.29 -2.26", "N3 | 0.52 1.95 0.00 | 0.02 0.08 0.00 | 0.00 0.12 | -2.30 -2.27", "Si1 | -2.33 0.73 0.00 | 0.03 -0.10 0.00 | 0.00 0.00 | 3.19 3.23", "Si2 | -1.07 -2.21 0.00 | -0.04 0.10 0.00 | 0.00 0.00 | 3.19 3.23", "N4 | 0.52 -2.79 0.00 | -0.03 0.02 0.00 | 0.00 0.00 | -2.39 -2.38", "N5 | 3.95 -0.34 0.00 | 0.03 -0.06 0.00 | 0.00 0.05 | -2.39 -2.36"]}, "curves_in_HSE06": {"columns": "x | Q in u½Å | the cell's energy in eV above its own minimum, of O_N–P_Si(+2) | of O_N–P_Si(+1). Brackets mark a point that the curve leaves out, as one charge's electrons are changing their state there or before it, and a dash one that wasn't obtained.", "points": ["-0.28 | -1.72 | 2.679 | (5.373)", "-0.23 | -1.39 | 1.461 | (4.219)", "-0.16 | -1.00 | 0.631 | 3.428", "-0.12 | -0.74 | 0.305 | 3.100", "0.00 | 0.00 | 0.000 | 2.618", "0.11 | 0.68 | 0.136 | 2.350", "0.22 | 1.36 | 0.415 | 2.120", "0.33 | 2.04 | 0.720 | 1.906", "0.44 | 2.72 | 0.998 | 1.618", "0.56 | 3.40 | 1.238 | 1.216", "0.67 | 4.08 | 1.456 | 0.768", "0.78 | 4.76 | 1.688 | 0.370", "0.89 | 5.44 | 1.969 | 0.098", "1.00 | 6.12 | 2.332 | 0.000", "1.13 | 6.94 | 2.901 | 0.152", "1.27 | 7.75 | (3.586) | 0.601", "1.41 | 8.61 | (4.459) | 1.391", "1.56 | 9.54 | – | 2.581"]}, "host_crystal": {"primitive_cell_Å": ["0.0000 0.0000 -2.9061", "3.8027 -6.5865 0.0000", "-7.6055 0.0000 0.0000"], "supercell_matrix": [[0, 2, 1], [0, 1, -1], [-4, -1, 0]], "nearest_image_Å": 13.2, "means_over_directions_in_r²SCAN": {"optical_permittivity": 4.02, "static_permittivity": 7.75, "mean_longitudinal_optical_phonon_meV": 130}, "masses_of_one_band_and_valley_in_HSE06": {"electron": {"density_of_states": 0.71, "harmonic_mean": 0.47}, "hole": {"density_of_states": 1.0, "harmonic_mean": 0.96}}}, "notes_on_the_results": {"notes_with_values_in_HSE06_unless_they_name_another_method": ["At the other charge's structure O_N–P_Si(+2) has a lower electronic state than the one whose values are given: by 0.06 eV in r²SCAN (net spin 0 μB).", "In O_N–P_Si(+1), P has left its site.", "O_N–P_Si(+1) is never the lowest charge (a negative U), by at least 0.24 eV: +2 and 0 are equal at 1.80 eV from the valence band's edge.", "In the search for starts this pair at +2 lay above its separated parts at every Fermi level, so there it isn't bound, and would last only while they can't move.", "In HSE06, DD-r²SCAN, HISS and r²SCAN the level stops moving along the line before it reaches the conduction band. An excited state, which an extended curve may follow, or other motions could still take it there, so this doesn't show that electrons are captured slowly.", "In HSE06, DD-r²SCAN, HISS and r²SCAN the carrier moves to other atoms on the way to the conduction band, and the curves follow it. Its first orbital might still reach the band.", "In HSE06, DD-r²SCAN, HISS and r²SCAN an atom moves by over 0.6 Å, so one straight vibration describes the change only roughly."]}, "run_times": ["HSE06 relaxation and search for lower electronic states in our DFT code, 3 runs (168 atoms): 19 to 25 s each on one H100.", "HSE06 in our DFT code: both charges' relaxations, the points of both curves, and the searches for lower electronic states (168 atoms): 221 s on one H100.", "HSE06 relaxation of the perfect supercell, and band edges in the primitive cell, in our DFT code (168 atoms): 12 s on one H200.", "HSE06 electron–phonon couplings with the band edges in our DFT code (168 atoms): 120 s on one H100.", "DD-r²SCAN in our DFT code: both charges' relaxations, the points of both curves, and the searches for lower electronic states (168 atoms): 264 s on one H100.", "DD-r²SCAN relaxation of the perfect supercell, and band edges in the primitive cell, in our DFT code (168 atoms): 16 s on one H200.", "HISS in our DFT code: both charges' relaxations, the points of both curves, and the searches for lower electronic states (168 atoms): 267 s on one H100.", "HISS relaxation of the perfect supercell, and band edges in the primitive cell, in our DFT code (168 atoms): 27 s on one H200.", "r²SCAN in our DFT code: both charges' relaxations, the points of both curves, and the searches for lower electronic states (168 atoms): 804 s on 32 vCPUs (AMD EPYC 9755).", "r²SCAN relaxation of the perfect supercell, and band edges in the primitive cell, in our DFT code (168 atoms): 9 s on 32 vCPUs (AMD EPYC)."]}